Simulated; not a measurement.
{"formula": "K2Zn2Be2Si3O11", "space_group": "Imma", "property": "lattice thermal conductivity", "of": {"temperature_K": 300}, "method": {"name": "the phonons' Boltzmann equation with three-phonon, four-phonon and isotope scattering, and wave-like tunnelling between branches, on forces from r²SCAN", "program": "The DFT code, phono3py 4.13 and FourPhonon 1.3, with our own scripts for the force constants", "known_error": "In our test of r²SCAN near 300 K on 44 crystals that are bonded in three dimensions, it lay typically 13% above single crystals' measured values and 50% above polycrystals', and one in ten was off by a factor of 2."}, "notes": ["The conductivity is a mean over directions, for the perfect lattice as it is at 0 K, whether or not that survives to this temperature.", "The force constants were fitted to the forces in 36 randomly displaced supercells, with Born charges found by perturbation theory with r²SCAN.", "The strongest bonds set the cubic forces' share, which says little of a loosely held atom.", "The carriers' medians are weighted by the heat that each mode carries, and that of the free path needn't be the product of the other two. These medians follow whichever modes still carry the heat, so more scattering can raise them.", "Branches are counted from the lowest at each wavevector.", "The phonons' mesh has 150 wavevectors, and a listed mode's share of the heat is that of all its equivalent wavevectors together. The modes nearest Γ also stand for the longer waves that the mesh misses, so their shares, and those of the lowest frequencies, depend on the mesh. The four-phonon rates are sampled at random, so the lifetime and share of a mode that is scattered mostly that way can be far off.", "Tunnelling between branches is in the conductivity, and is left out of the shares of the heat and of the medians.", "An element's sites are numbered in the order in which the structure lists them.", "Wavevectors q are in the reciprocal axes of the conventional cell.", "The remaining notes are on the crystal's structure and ground state.", "The gap in r²SCAN is typically 20 to 30% too narrow, by our tests."], "structure": {"cell": {"a": 6.754, "b": 9.63, "c": 14.974}, "sites": [["K", "4e", 0, 0.25, 0.0507], ["K", "4e", 0, 0.25, 0.6377], ["Zn", "8g", 0.25, 0.0995, 0.25], ["Be", "8f", 0.3255, 0, 0], ["Si", "4e", 0, 0.25, 0.4022], ["Si", "8h", 0, 0.0901, 0.8657], ["O", "4e", 0, 0.25, 0.8259], ["O", "8h", 0, 0.0092, 0.2243], ["O", "8h", 0, 0.1115, 0.464], ["O", "8i", 0.1974, 0.25, 0.3391], ["O", "16j", 0.1995, 0.0652, 0.9209]], "relaxed_in": "r²SCAN", "starting_structure": "a measured one from the Crystallography Open Database"}, "values": {"conductivity_W_per_m_K": 2.6, "conductivity_by_axis_W_per_m_K": {"a": 3.3, "b": 2.5, "c": 1.9}, "isotopically_pure_conductivity_W_per_m_K": 2.6, "conductivity_in_100_nm_grains_W_per_m_K": 2.0, "conductivity_by_axis_within_one_100_nm_grain_W_per_m_K": {"a": 2.5, "b": 2.1, "c": 1.4}, "frequency_below_which_heat_is_carried_in_100_nm_grains_cm-1": {"50%": 70, "90%": 353}, "percent_of_heat_by_the_lowest_three_branches_in_100_nm_grains": 54, "lattice_thermal_diffusivity_mm2_per_s": 1.1, "isochoric_heat_capacity_MJ_per_m3_K": 2.28, "heat_carriers": {"median_free_path_nm": 26, "median_speed_km_per_s": 3.3, "median_lifetime_ps": 7.8, "percent_of_heat_capacity_that_carries_half_the_heat": 0.45}, "frequency_below_which_heat_is_carried_cm-1": {"50%": 54, "90%": 278}, "percent_of_heat_by_frequency_cm-1": {"0 to 50": 48, "50 to 100": 26, "100 to 150": 8, "150 to 200": 4, "200 to 250": 2, "250 to 300": 2, "300 to 350": 2, "350 to 400": 2, "400 to 450": 1, "over 450": 4}, "percent_of_heat_by_branch": {"1": 26, "2": 34, "3": 5, "4": 3, "5": 2, "6": 2, "7 to 120": 28}, "modes_that_carry_the_most_heat": [{"branch": 2, "at": "q = (1/5, 0, 0)", "equivalent_wavevectors": 2, "frequency_cm-1": 42, "speed_km_per_s": 4.2, "lifetime_ps": 35, "percent_of_heat": 7.8}, {"branch": 1, "at": "q = (1/5, 1/5, 0)", "equivalent_wavevectors": 4, "frequency_cm-1": 48, "speed_km_per_s": 3.7, "lifetime_ps": 20, "percent_of_heat": 5.2}, {"branch": 2, "at": "q = (0, 0, 1/3)", "equivalent_wavevectors": 2, "frequency_cm-1": 30, "speed_km_per_s": 3.7, "lifetime_ps": 38, "percent_of_heat": 4.7}, {"branch": 2, "at": "q = (1/5, 1/5, 0)", "equivalent_wavevectors": 4, "frequency_cm-1": 49, "speed_km_per_s": 3.9, "lifetime_ps": 16, "percent_of_heat": 4.6}, {"branch": 1, "at": "q = (1/5, 0, 1/3)", "equivalent_wavevectors": 4, "frequency_cm-1": 43, "speed_km_per_s": 3.5, "lifetime_ps": 16, "percent_of_heat": 3.8}, {"branch": 1, "at": "q = (1/5, 1/5, 1/3)", "equivalent_wavevectors": 8, "frequency_cm-1": 49, "speed_km_per_s": 3.4, "lifetime_ps": 9.9, "percent_of_heat": 3.7}, {"branch": 2, "at": "q = (0, 1/5, 0)", "equivalent_wavevectors": 2, "frequency_cm-1": 27, "speed_km_per_s": 3.8, "lifetime_ps": 27, "percent_of_heat": 3.2}, {"branch": 1, "at": "q = (0, 0, 1/3)", "equivalent_wavevectors": 2, "frequency_cm-1": 30, "speed_km_per_s": 3.9, "lifetime_ps": 23, "percent_of_heat": 3.1}], "heat_capacity_weighted_anharmonic_linewidth_percent_of_frequency": 2.6, "cubic_forces_at_classical_thermal_displacements_percent_of_harmonic": 14, "four_phonon_percent_of_heat_carrying_phonons_scattering": 23, "tunnelling_percent_of_conductivity": 20}, "ground_state": {"method": "r²SCAN", "program": "dft", "energy_above_hull_meV_per_atom": 0, "magnetic_order": "none"}, "notes_on_the_results": {"notes": ["The conductivity would be 40% higher without four-phonon scattering, and unchanged in the relaxation-time approximation.", "Our own correction for the longest sound waves, which phono3py's mesh samples poorly, gives 17% of the conductivity.", "The grains' walls are taken to scatter every phonon. The conductivity in grains includes 0.51 W/(m K) of tunnelling, which was calculated again with the walls' scattering added to the modes' widths. The values by axis within one grain include tunnelling.", "Tunnelling isn't calculated again for the mean values without four-phonon scattering and with one isotope of each element, but is held at 0.51 W/(m K).", "By the fitted force constants, the lowest optical mode at Γ is 53 cm⁻¹, with 62% of its kinetic energy on O (47% on O5 and 13% on O1) and 34% on K (28% on K2); and the lowest mode of the waves that double the cell, at the zone-boundary point q = (0, 0, 1), is 51 cm⁻¹, with 47% of its kinetic energy on O (31% on O5), 27% on Zn and 23% on K (15% on K1). A mode can be low because its atoms are heavy, so these shares needn't show which atom is held most loosely.", "A separate calculation of its harmonic spectrum, by frozen waves, found no imaginary mode at its own wavevectors."]}, "run_times": {"this_property": ["Drawing of randomly displaced supercells: 3 s on 4 vCPUs (AMD EPYC).", "r²SCAN single point, 40 runs: from 9 s (120 atoms, 2 k-points) to 37 s (160 atoms, 4 k-points) on 16 vCPUs, summing to 13 min.", "r²SCAN DFPT permittivity and Born charges with their ground state (40 atoms, 24 k-points, further k-points of its own for the field's response): 24 s on 16 vCPUs (AMD EPYC).", "phono3py and FourPhonon, phonon Boltzmann transport with three-phonon scattering and randomly sampled four-phonon processes, after a fit of force constants to given forces (40 atoms, 150 three-phonon q-points): 11 min on 16 vCPUs (AMD EPYC).", "Together these used 6.5 vCPU-hours."]}}